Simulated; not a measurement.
{"formula": "Sr2RhO3", "space_group": "Immm", "property": "orbital make-up of the electronic states", "method": {"name": "r²SCAN, with Löwdin's projections of the states", "program": "our DFT code", "known_error": "In our tests on 61 crystals, our DFT code and VASP agreed within 0.05 eV on a centre and 1 point on a share nine times in ten, but another choice of orbitals often changes a share by 10 to 60% of itself, and typically moves a centre by 0.1 eV, or by 0.3 for an early metal's d and 0.7 for a metal's p."}, "notes": ["Our DFT code projects the states on free atoms' orbitals, made orthogonal by Löwdin's method, and our own script averages over energy, so counts and shares are approximate.", "A shell's centre is the mean energy of the middle 80% of its filled states, over all its element's atoms, and its marks are the means around their 10% and 90% points. Its count includes its share of the bonds, so a formally empty shell has one too.", "What a shell has below the lowest energy that is counted, as in the 2s bands of N, O and F, is left out, so its count can be short.", "Energies are from the valence-band top, and states are counted down to −12 eV. A shell may have gaps between its marks, so its centre is a mean and needn't be a level. Weight in a distant band can pull a mark far out, and the centre too.", "The shares of the highest filled and the lowest empty state are means over any states that are degenerate with them. Those within 0.3 eV can differ, since a flatter band nearby can outweigh that state.", "The rest of the states lies in shells that aren't named, such as most elements' outer s, or in no orbital, as between the atoms. Most metals' empty p shells aren't projected on, so their neighbours' counts and shares take in part of that weight.", "The empty d shell of Sr is projected on for the shares, and not for the counts.", "The d shell of Sr is wide enough to take in part of the neighbours' states, so its weight in the filled states can be too high.", "The remaining notes are on the crystal's structure and ground state.", "r²SCAN can choose the wrong magnetic order, or give one to a crystal that really has none."], "caution": "The crystal's structure or ground state is in some doubt; see the notes after the results.", "structure": {"cell": {"a": 3.61, "b": 3.837, "c": 12.987}, "sites": [["Sr", "4i", 0, 0, 0.3511], ["Rh", "2a", 0, 0, 0], ["O", "2d", 0.5, 0, 0.5], ["O", "4i", 0, 0, 0.1609]], "relaxed_in": "r²SCAN", "starting_structure": "a calculated one from the Alexandria database"}, "values": {"filled_shells": {"Rh 4d": {"electrons_per_atom": 7.6, "centre_eV": -2.36, "lower_mark_eV": -5.9, "upper_mark_eV": -0.4}, "O 2p": {"electrons_per_atom": 5.2, "centre_eV": -3.62, "lower_mark_eV": -6.0, "upper_mark_eV": -1.5}}, "shares_within_0.3_eV_of_the_valence_band_top_percent": {"Rh 4d": 69, "O 2p": 25, "Sr 4d": 3, "the rest": 3}, "shares_within_0.3_eV_of_the_conduction_band_bottom_percent": {"Rh 4d": 66, "O 2p": 29, "Sr 4d": 4, "the rest": 2}, "shares_of_the_highest_filled_state_percent": {"Rh 4d": 80, "O 2p": 8, "Sr 4d": 3, "the rest": 8}, "shares_of_the_lowest_empty_state_percent": {"Rh 4d": 62, "O 2p": 26, "Sr 4d": 10, "the rest": 3}}, "ground_state": {"method": "r²SCAN", "program": "our DFT code", "energy_above_hull_meV_per_atom": 14, "magnetic_order": "antiferromagnetic"}, "notes_on_the_results": {"notes": ["The remaining notes are on the crystal's structure and ground state.", "In its magnetic order, a distortion shifts atoms by up to 0.02 Å, which is averaged out in the structure that is given.", "Without a U, the gap in r²SCAN of a compound with moments on an open d shell can be several times too narrow.", "The ground state leaves out spin–orbit coupling, which is strong on Rh, and can change or remove the moments, and with them the order and any gap."]}, "run_times": {"this_property": ["Our DFT code, r²SCAN single point with density of states, 2 runs (24 atoms, 9×9×9 k-mesh, 16×16×16 k-mesh for the density of states, spin-polarised): 9.8 to 10 min each on 16 vCPUs (AMD EPYC).", "Of these, the runs added for the analysis of the shells (methods run: r²SCAN) used 2.7 vCPU-hours.", "Of these, the runs added for the analysis of the band edges (methods run: r²SCAN) used 2.6 vCPU-hours.", "A calculation may also rest on runs that weren't added for it."]}}